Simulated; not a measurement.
{"formula": "Fe3B", "space_group": "Pnma", "property": "pair of antisites", "of": {"defect": "B and Fe on each other's sites", "charge": 0}, "method": {"name": "r²SCAN supercell, relaxed in a fixed cell", "program": "dft", "known_error": "It wasn't checked against measurement; in seven tests a larger cell changed it by up to 0.34 eV, and may change it by more where the two atoms aren't neighbours or leave their sites."}, "notes": ["Those differ slightly, which adds to the error of any difference between the runs, and can by itself fail a check.", "Two nearby atoms of unlike elements, from among B and Fe, were exchanged in a ferromagnetic supercell of 96 atoms that repeats every 9.7 Å, and all atoms were relaxed in the fixed cell.", "An element's sites are numbered in the order in which the structure lists them.", "The remaining notes are on the crystal's structure and ground state.", "r²SCAN puts the magnetic metals Cr, Fe and Co too low in energy beside many of their compounds, so one that has been made can seem unstable, most of all where that element is among its competing phases.", "r²SCAN can give a metal moments that are too large, or that the real one lacks, and can choose the wrong order."], "structure": {"cell": {"a": 5.491, "b": 6.702, "c": 4.322}, "sites": [["Fe", "4c", 0.0196, 0.25, 0.1088], ["Fe", "8d", 0.1761, 0.0552, 0.6459], ["B", "4c", 0.386, 0.25, 0.9209]], "relaxed_in": "r²SCAN", "starting_structure": "a calculated one from the Materials Project"}, "values": {"energy_to_exchange_two_nearby_atoms_eV": 2.44}, "ground_state": {"method": "r²SCAN", "program": "dft", "energy_above_hull_meV_per_atom": 21, "magnetic_order": "ferromagnetic"}, "notes_on_the_results": {"notes": ["The cheapest pair is B–Fe2 (2.08 Å), whose exchange takes 2.44 eV.", "The mean distance to the atoms that were nearest to each site goes from 2.16 to 2.52 Å with Fe on B's site (7 Fe and 1 B, which end at 2.02 to 3.08 Å) and from 2.16 to 2.17 Å with B on Fe2's site (1 Fe and 2 B, which end at 1.85 to 2.64 Å). The distances that shorten by 0.4 Å or more, to under 3.6 Å, are 1 B–Fe from 2.89 to 2.06 Å, 1 B–Fe from 2.65 to 2.07 Å, 1 B–Fe from 2.54 to 2.09 Å, 1 B–Fe from 3.12 to 2.25 Å, 3 Fe–Fe from 3.63 to 2.90 Å, 1 Fe–Fe from 4.00 to 2.95 Å and 6 more, which may include new bonds. Besides, 1 B and 1 Fe move by 1.0 Å.", "The exchanged atoms' moments: Fe +2.4 μB, against +2.4 on its own site. Each is counted in a sphere whose size follows the atom's shortest bond, so part of a change can come from that. It changes the crystal's net moment by −0.46 μB.", "A learned potential (PET-OMat) finds that B–Fe2 (2.08 Å) goes back, so DFT started that pair from the undistorted crystal. Also relaxed: B–Fe1 (2.16 Å), 0.54 eV higher; B–Fe2 (2.11 Å), 0.74 eV higher; B–Fe2 (2.29 Å), 1.46 eV higher. That comparison is only on the relaxation's coarser k-points. A further pair was relaxed only with that potential, which puts B–Fe1 (2.40 Å) higher, though it can misrank them."]}, "run_times": {"this_property": ["The learned potential PET-OMat, relaxations of a supercell with an antisite pair (96 atoms, 5 defect positions): 68 s on 16 vCPUs (Intel Xeon).", "r²SCAN relaxation in a fixed cell, 3 runs (96 atoms, 16 k-points, spin-polarised): from 2.9 min (5 steps) to 5.1 min (7 steps) on 16 vCPUs (AMD EPYC), summing to 13 min.", "r²SCAN relaxation in a fixed cell, 2 runs (96 atoms, 16 k-points, spin-polarised): 9 s (5 steps) and 15 s (9 steps) on one H100 GPU.", "r²SCAN single point, 3 runs (96 atoms, spin-polarised): from 7 s (16 k-points) to 30 s (168 k-points) on one H100 GPU, summing to 44 s.", "r²SCAN single point (16 atoms, 1,008 k-points, spin-polarised): 2.8 min on 16 vCPUs (AMD EPYC).", "r²SCAN single point (16 atoms, 96 k-points, spin-polarised): 20 s on 4 vCPUs (AMD EPYC 9R45).", "r²SCAN single point, 2 runs (96 atoms, 16 k-points, spin-polarised): 5.8 to 6.6 min each on one H100 GPU.", "Together these used 4.4 vCPU-hours and 14 min of an H100.", "Its runs, timed or not, include those on the perfect crystal."]}}